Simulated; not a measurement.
{"formula": "Li6CaI8", "space_group": "Fm-3m", "property": "spin–orbit splittings at the band edges", "method": {"name": "r²SCAN with spin–orbit coupling", "program": "dft", "known_error": "In our tests on 11 semiconductors with no atom heavier than tellurium, r²SCAN's split-off energies were typically 5% under the measured ones (in Carrier and Wei, arXiv:cond-mat/0403409), while its gaps are usually too narrow, and its spin splittings have had only one test against measurement (Sakano et al., arXiv:1205.3005)."}, "notes": ["The bands, and so the gap, were made self-consistent with spin–orbit coupling, with no atom moved.", "The crystal has an inversion, which with time reversal keeps every level twofold, so no band's spins are split.", "The remaining notes are on the crystal's structure and ground state.", "The gap of a halide in r²SCAN+rVV10 is typically 25 to 35% too narrow, by our tests.", "With spin–orbit coupling a gap in r²SCAN+rVV10 is usually too narrow, so it needn't be nearer the real one than the gap without."], "caution": "Some of these results are doubtful; see the notes after them.", "values": {"r²SCAN_gap_without_the_coupling_eV": 4.78, "r²SCAN_gap_with_the_coupling_eV": 4.42, "valence_top_at": "Γ", "conduction_bottom_at": "Γ", "valence_spin_splitting_meV": 0, "valence_spin_splitting_coefficient_α_eV_Å": 0, "conduction_spin_splitting_meV": 0, "conduction_spin_splitting_coefficient_α_eV_Å": 0}, "structure": {"cell": {"a": 12.057}, "sites": [["Li", "24d", 0, 0.25, 0.25], ["Ca", "4a", 0, 0, 0], ["I", "8c", 0.25, 0.25, 0.25], ["I", "24e", 0.2553, 0, 0]], "relaxed_in": "r²SCAN+rVV10", "starting_structure": "a calculated one from the Alexandria database"}, "ground_state": {"method": "r²SCAN+rVV10", "program": "dft", "energy_above_hull_meV_per_atom": 8, "magnetic_order": "none"}, "notes_on_the_results": {"notes": ["Without the coupling, the valence edge at Γ is a threefold level. With it, the second pair of levels there lies under 1 meV lower than the first, and the third 376 meV lower. The closest fit to one threefold level has a split-off energy of 376 meV. That doesn't count as a value, since without the coupling another level lies 345 meV lower, and the coupling here may be strong enough to mingle the two.", "Without the coupling, the conduction edge at Γ is a threefold level. With it, the second pair of levels there lies under 1 meV higher than the first, and the third 16 meV higher. The closest fit to one threefold level has a split-off energy of 16 meV, with the reverse of the coupling's sign in p orbitals. That doesn't count as a value, since without the coupling another level lies only 148 meV beyond it, and may be among those pairs."]}, "run_times": {"this_property": ["r²SCAN single point, 2 runs (15 atoms): 5 s (5×5×5 k-mesh) and 8 s (3×3×3 k-mesh) on 4 vCPUs.", "r²SCAN single point with band energies, 2 runs (15 atoms, 3×3×3 k-mesh): 9 s (bands at 2 k-points) and 20 s (bands at 22 k-points) on 4 vCPUs (Intel Xeon).", "r²SCAN+SOC single point with band energies (15 atoms, 3×3×3 k-mesh, with a search for the band edges over many further k-points): 7 s on 16 vCPUs (AMD EPYC).", "Together these used 4.7 vCPU-minutes."]}}